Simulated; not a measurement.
{"formula": "Be2Si2As3P", "space_group": "C2", "property": "Pockels effect", "method": {"name": "r²SCAN perturbation theory for χ⁽²⁾, the Raman tensors, the Born charges and the vibrations at Γ, in a clamped cell at 0 K and at low optical frequency", "program": "The DFT code, with our own scripts for combining those by Veithen, Gonze and Ghosez's formula", "known_error": "In our tests on three crystals whose gaps in r²SCAN are under 1.5 eV, CdSe's r was 0.9 times the measured one, GaAs's 1.4 times, and CuCl's had the wrong sign."}, "notes": ["r is in Voigt's notation, with x along a, y along b and z normal to both. Symmetry gives the entries that aren't listed, and all change sign in the inverted crystal.", "Each largest value is over all polarisations of the light and directions of the field. The field's sense, which isn't given, is the one that makes r positive, and its parts' signs follow that.", "A field E changes the refractive index n by −n³rE/2.", "The electrons' and the ions' parts are given for the six largest entries only.", "The remaining notes are on the crystal's structure and ground state.", "The gap in r²SCAN is typically 20 to 30% too narrow, by our tests."], "structure": {"cell": {"a": 11.766, "b": 5.283, "c": 5.275, "beta": 116.52}, "sites": [["Be", "4c", 0.1219, 0, 0.8638], ["Si", "4c", 0.1232, 0.5138, 0.379], ["As", "2a", 0, 0.2419, 0], ["As", "4c", 0.25, 0.2577, 0.7682], ["P", "2b", 0, 0.7697, 0.5]], "relaxed_in": "r²SCAN", "starting_structure": "a calculated one from the Open Quantum Materials Database"}, "values": {"largest_r_pm_per_V": 1.0, "largest_n3r_pm_per_V": 29.2, "largest_n3r_over_the_permittivity_along_the_field_pm_per_V": 2.79, "of_the_largest_r": {"light_polarised": "at θ = 70° from z and φ = 141° from x", "field": "at θ = 73° from z and φ = 145° from x", "electrons_part_pm_per_V": 1.43, "ions_part_pm_per_V": -0.42, "clamped_permittivity_along_the_field": 10.5, "vibrations_that_give_most": [{"frequency_cm-1": 527, "part_pm_per_V": -0.38, "kinetic_energy": "81% on Be"}, {"frequency_cm-1": 531, "part_pm_per_V": -0.18, "kinetic_energy": "85% on Be"}]}, "r_pm_per_V": {"r41": 0.63, "r61": -0.61, "r12": -0.59, "r63": 0.58, "r52": 0.57, "r43": 0.52, "r32": 0.48, "r22": -0.03}, "electrons_parts_pm_per_V": {"r41": 0.78, "r61": -0.92, "r12": -0.9, "r63": 0.76, "r52": 0.76, "r43": 0.75}, "ions_parts_pm_per_V": {"r41": -0.15, "r61": 0.31, "r12": 0.31, "r63": -0.18, "r52": -0.2, "r43": -0.23}, "refractive_indices_for_light_polarised": {"at θ = 7° from z and φ = 0° from x": 3.053, "along b": 3.06, "at θ = 83° from z and φ = 180° from x": 3.091}}, "ground_state": {"method": "r²SCAN", "program": "dft", "energy_above_hull_meV_per_atom": 4, "magnetic_order": "none"}, "notes_on_the_results": {"notes": ["The electrons' response keeps r²SCAN's own gap, which is about 1.3 eV on its k-mesh, though a mesh can miss the band edges. The cell is clamped, as above its acoustic resonances, so the part that a piezoelectric strain adds is left out.", "The product n³r is largest for about the same light and field as r.", "The ratio of n³r to the clamped permittivity along the field is largest for about the same light and field as r."]}, "run_times": {"this_property": ["r²SCAN DFPT Raman tensors and χ⁽²⁾ with their ground state (8 atoms, 5×5×5 k-mesh, 10×10×10 k-mesh for the density and further k-points of its own for the field's response): 6.0 min on 16 vCPUs (AMD EPYC).", "r²SCAN DFPT Γ-point phonons, permittivity and Born charges with their ground state (8 atoms, 147 k-points, 9×9×9 k-mesh for the density and further k-points of its own for the field's response): 96 s on 16 vCPUs (AMD EPYC).", "Together these used 2.0 vCPU-hours."]}}